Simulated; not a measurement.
{"formula": "EuZrS3", "space_group": "Pnma", "property": "band gap", "method": {"name": "HSE06, without phonons or spin–orbit coupling", "program": "our DFT code", "known_error": "In our tests on three rock-salt chalcogenides of divalent europium, HSE06's gap was 1 to 1.5 eV narrower than the measured one, and we have no test on its other compounds."}, "notes": ["With divalent europium this gap depends on the code: VASP's is usually about 0.3 eV narrower than our DFT code's.", "HSE06 with spin–orbit coupling isn't set up here for magnets.", "The remaining notes are on the crystal's structure and ground state.", "r²SCAN can make the volume of a compound of divalent Eu 5% too small.", "r²SCAN can choose the wrong magnetic order in a metal."], "caution": "The crystal's structure or ground state is in some doubt; see the notes after the results.", "structure": {"cell": {"a": 8.501, "b": 3.81, "c": 13.685}, "sites": [["Eu", "4c", 0.0638, 0.25, 0.1805], ["Zr", "4c", 0.3243, 0.25, 0.9463], ["S", "4c", 0.2024, 0.25, 0.7826], ["S", "4c", 0.341, 0.25, 0.5202], ["S", "4c", 0.4882, 0.25, 0.1081]], "relaxed_in": "r²SCAN", "starting_structure": "a measured one from the Crystallography Open Database"}, "values": {"band_gap_eV": 0.53, "gap_type": "direct", "valence_top_at": "Γ", "conduction_bottom_at": "Γ", "least_direct_gap_eV": 0.53, "band_gap_with_spin_orbit_eV": null}, "measured": ["The measured optical gap is 1.09 eV, at an unstated temperature, by ultraviolet-visible-near-infrared spectroscopy, taken here to be of the form with space group Pnma (Guo et al., New Journal of Chemistry, 2016).", "A measured optical gap includes the effect of vibrations, which usually narrow it, by as much as 1 eV in the widest gaps. The exciton's binding lowers it too, and only some calculations include that. It can lie above a calculated one where the gap is indirect or forbidden, or where it is read from a Tauc plot, which depends on the kind of transition that is assumed."], "ground_state": {"method": "r²SCAN", "program": "our DFT code", "energy_above_hull_meV_per_atom": 0, "band_gap_eV": 0.0, "magnetic_order": "antiferromagnetic", "kind_of_order_is_decided_in_this_method": false}, "notes_on_the_results": {"notes": ["The structure was relaxed as a metal's, since r²SCAN leaves it no gap.", "The remaining notes are on the crystal's structure and ground state.", "The magnetic order is undecided, since the lowest states are too close to rank with confidence.", "r²SCAN puts europium's filled 4f states too high, which often closes a gap. In that functional the crystal's electrons nearly fill whole bands, so the real one may well be a semiconductor."]}, "run_times": {"this_property": ["Our DFT code, HSE06 single point with band energies, 2 runs (20 atoms, 32 k-points, spin-polarised): 2.0 min (bands at 4 k-points) and 2.2 min (bands at 7 k-points) on 32 vCPUs (AMD EPYC).", "Our DFT code, PBEsol+U single point, 2 runs (20 atoms, 6 k-points, spin-polarised): 16 to 17 s each on 4 vCPUs (AMD EPYC).", "Our DFT code, PBEsol+U search for the lowest filling of the orbitals (20 atoms, 6 k-points, spin-polarised, light settings): 54 s on 4 vCPUs (AMD EPYC).", "Our DFT code, HSE06 single point with band energies (20 atoms, 32 k-points, bands at 7 k-points, spin-polarised): 10 min on 32 vCPUs (AMD EPYC).", "Together these used 7.9 vCPU-hours."]}}